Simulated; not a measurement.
{"property": "formation energy and charge levels of a defect in a 2D semiconductor or insulator", "host": "monolayer MoS₂ (2H) under 2% biaxial tension", "formula": "MoS2", "defect": "Te on a site of S", "symbol": "Te_S", "series": ["Atoms on a site of S, in monolayer MoS₂ under 2% biaxial tension, with what is put in changing", "Te_S in monolayer MoS₂, with the biaxial strain changing"], "method": "Plane-wave PAW DFT in our DFT code, on a free-standing monolayer that repeats only in its plane, with no symmetry and no vibrations. r²SCAN+rVV10 made 52 rough relaxations in a cell of 48 sites at one k-point, from different sites, remade bonds, random moves and net spins, and from the lowest neutral shapes among 120 relaxations in a learned potential. The search had no starts from the learned potential PET-MAD. In 3,051 other cases its starts gave a neutral form over 0.1 eV (4% of a typical gap) below the other first starts' in 1.0%, and such a form of another defect in 2.4%. That test covered only neutral states. r²SCAN+rVV10 relaxed the lowest few at each charge in the main cell of 108 sites at Γ, and HSE06, which has no dispersion here, relaxed the lowest few of those, and each charge's shape at the next. r²SCAN+rVV10 also tried HSE06's lowest. rev-vdW-DF2 relaxed only r²SCAN+rVV10's lowest, or failing that HSE06's. Each of these three functionals has its own lattice, which is strained and held. Forces were brought under 0.025 eV/Å. The charges from −2 to +2 were tried. The screened hybrid is a single point on HSE06's structure. It is r²SCAN with a share of exact exchange that follows the sheet's calculated screening, from 6% at short range to 100% at long range. Spin–orbit coupling is only in the values that name it, which are single points with any moment along the normal. Each listed charge's lowest state in the main cell was tested by our DFT code's search for lower electronic states. A charged cell is corrected to a lone defect by our own form of the dielectric-slab correction (after Komsa and others, Phys. Rev. X 4, 031044), with r²SCAN+rVV10's static polarisabilities and the far atoms' potentials.", "lab_check_and_known_error": "This kind missed its lab check for levels, sites and ionisation energies, and passed it for the type of doping. The levels were measured by tunnelling in Mo and W dichalcogenides on substrates, while these sheets are free, and are themselves uncertain by 0.1 to 0.35 eV. With spin–orbit shifts added, HSE06's one-electron levels missed 21 measured depths by 0.30 eV on average (14% of the gap, against a mark of 10%), mostly by being shallower, and ordered 87% of clearly different pairs rightly. Its charge transition levels missed 12 by 0.29 eV (15%), the screened hybrid's by 0.27 (14%), and both ordered only 55% rightly. HSE06 had the measured type of doping in 24 of 26 cases, and the site, shape or spin in 10 of 14, some of them measured on thicker crystals, and two hosts' ionisation energies missed by 3% on average. Before doubtful measurements were set aside those were 25 of 29, 10 of 15 and, for three hosts, 6%. No formation energy was checked against a measurement. In r²SCAN+rVV10, and mostly in Mo and W dichalcogenides, a cell about twice as large moved formation energies and levels by 0.02 eV on average (under 1% of the mean energy or gap), though a shallow carrier's can move by 0.2. In that functional VASP repeated 49 formation energies to 0.02 eV on average (0.7% of their mean size), and 99 levels to under 0.01 eV (0.3% of the gap). In 59 cases from across this kind, a search with three times the starts found an HSE06 state that was over 0.1 eV lower (4% of a typical gap) at 10 of 195 charges, by up to 0.85 eV, though at none in a Mo or W dichalcogenide.", "definitions": "A defect counts as named while its guests stay near their sites and no other atom leaves its own by most of a bond. Other defects of the same atoms, such as swaps, weren't searched in full. Charge transition levels are thermodynamic, between the lowest shapes and spins found at each charge, and include the weakly screened energy of charging a sheet in vacuum. Of the band gaps, only the screened hybrid's and G₀W₀'s have that energy too, so a level just beyond another method's edge (a negative depth) can be inside a free sheet's gap. The screened hybrid's depths can be a few tenths of an eV too large, as its gap is mostly wider than G₀W₀'s and lacks spin–orbit coupling. A substrate or a dielectric would narrow the gap, and make donors and acceptors shallower. A carrier spreads over the cell if its mean weight on the outer half of the atoms is over 60% of that on all. A charge that is only such a carrier isn't counted, and a method that doesn't hold a charge has no value for its levels. A defect that is positive at mid-gap acts as a donor, and one that is negative as an acceptor, while a neutral one may still be a deep trap. There two charges are given where a level lies within 0.1 eV, and a neutral defect's spread carrier counts as given up. The screening length is 2π times the in-plane polarisability. One-electron levels are Kohn–Sham eigenvalues above that method's valence band, aligned by the far atoms with no charge correction. They're among the ten bands on either side of the last filled one, less those that spread over the cell. Without spin or spin–orbit coupling each holds two electrons. HSE06's solid reservoirs have r²SCAN+rVV10's cells, which are scaled to its own minimum unless they hold layers, chains or molecules. In a limit that is rich in one of the host's elements, the monolayer sets the other's, and no further compound is considered. A method in which the monolayer is unstable against its elements has no such limits. Heights count from the bent sheet, and nearest atoms are in Å from the defect's middle, with z along the normal. Moments are Hirshfeld's. A small v is a vacancy.", "notes": ["At the charge +2, r²SCAN+rVV10 didn't hold a further hole at the defect.", "At the charge +1, r²SCAN+rVV10 didn't hold a further hole at the defect.", "At the charge -1, r²SCAN+rVV10 didn't hold a further electron at the defect.", "At the charge -2, r²SCAN+rVV10 didn't hold a further electron at the defect."], "host_values": {"lattice_constants_Å": {"HSE06": [3.213], "r²SCAN+rVV10": [3.236], "rev-vdW-DF2": [3.233]}, "bonds_in_HSE06_Å": {"Mo–S": [2.4]}, "band_gap_eV": {"HSE06": 1.75, "screened hybrid": 2.24, "r²SCAN+rVV10": 1.29, "rev-vdW-DF2": 1.31, "r²SCAN+rVV10 with spin–orbit coupling": 1.29}, "valence_band_from_the_vacuum_eV": {"HSE06": -6.28, "screened hybrid": -6.51, "r²SCAN+rVV10": -6.02, "rev-vdW-DF2": -6.06, "r²SCAN+rVV10 with spin–orbit coupling": -6.01}, "static_screening_length_in_r²SCAN+rVV10_Å": 43.9, "formation_energy_eV_per_formula_unit": {"HSE06": -2.88, "r²SCAN+rVV10": -2.74, "rev-vdW-DF2": -2.64}}, "formation_energy_when_neutral_eV": {"from solid Te (P3_121) and α-S": {"HSE06": 0.86, "r²SCAN+rVV10": 0.96, "rev-vdW-DF2": 0.96}, "on the two limits": "They are lower bounds, since a guest's own compounds with the host's elements may form first, which can raise them by several eV.", "Mo-rich, with Te from solid Te (P3_121)": {"HSE06": -0.58, "r²SCAN+rVV10": -0.41, "rev-vdW-DF2": -0.36}, "S-rich, with Te from solid Te (P3_121)": {"HSE06": 0.86, "r²SCAN+rVV10": 0.96, "rev-vdW-DF2": 0.96}}, "charge_with_the_Fermi_level_at_mid_gap": {"HSE06": "0", "screened hybrid": "0", "r²SCAN+rVV10": "0", "rev-vdW-DF2": "0"}, "charges_stable_within_the_gap": {"HSE06": [0], "screened hybrid": [0]}, "charge_transition_levels": [], "agreement_of_the_methods": "HSE06, r²SCAN+rVV10 and rev-vdW-DF2 agree on the sign of the formation energy from the elements, and span 0.10 eV, or 10% of the largest. HSE06, screened hybrid, r²SCAN+rVV10 and rev-vdW-DF2 agree on its charge at mid-gap.", "states": [{"charge": 0, "method": "HSE06", "net_spin_μB": 0, "structure": "One Te lies 0.41 Å outwards from a site of S, with 3 Mo at 2.70 Å.", "Bader_charges_e": ["Te -0.12"], "one_electron_levels_in_the_gap_eV": {"HSE06": [], "r²SCAN+rVV10 with spin–orbit coupling": []}, "nearest_atoms": ["Te 0.00 0.00 1.99", "Mo 0.00 -1.91 0.08", "Mo -1.65 0.95 0.08", "Mo 1.65 0.95 0.08", "S 0.00 0.00 -1.38", "S 1.64 -2.83 1.57", "S 3.27 0.00 1.57", "S -1.63 2.83 1.57", "S -3.27 0.00 1.57", "S -1.64 -2.83 1.57", "S 1.63 2.83 1.57"]}], "run_times": ["r²SCAN+rVV10 single point in our DFT code (48 atoms): 21 s on 4 vCPUs (Intel Xeon).", "r²SCAN+rVV10 rough relaxations of the search, up to eight in turn, in our DFT code, 13 runs (48 atoms): 27 to 733 s each on 4 vCPUs (AMD EPYC 9755).", "relaxations with a learned potential, and not DFT (48 atoms): 5 s on one shared H100.", "r²SCAN+rVV10 single point in our DFT code, 3 runs (108 atoms): 36 to 196 s each on 16 vCPUs (AMD EPYC 9755, Intel Xeon).", "r²SCAN+rVV10 relaxation in our DFT code, 6 runs (108 atoms): 78 to 284 s each on 16 vCPUs (AMD EPYC 9755).", "HSE06 single point in our DFT code (108 atoms): 9 s on one H200.", "HSE06 relaxation in our DFT code (108 atoms): 22 s on one H100.", "HSE06 search for a lower electronic state in our DFT code (108 atoms): 37 s on one H100.", "r²SCAN+rVV10 search for a lower electronic state in our DFT code (108 atoms): 446 s on 16 vCPUs (AMD EPYC 9755).", "screened hybrid single point in our DFT code (108 atoms): 485 s on 16 vCPUs (AMD EPYC).", "screened hybrid single point with a search for a lower electronic state in our DFT code (108 atoms): 32 s on one H100.", "rev-vdW-DF2 single point in our DFT code (108 atoms): 69 s on 16 vCPUs (Intel Xeon).", "rev-vdW-DF2 relaxation with a search for a lower electronic state in our DFT code (108 atoms): 81 s on 16 vCPUs (Intel Xeon 6975P-C).", "r²SCAN+rVV10 spin–orbit single point in our DFT code (108 atoms): 188 s on 32 vCPUs (Intel Xeon).", "r²SCAN+rVV10 spin–orbit single point with a search for a lower electronic state in our DFT code (108 atoms): 16 s on one H100."]}